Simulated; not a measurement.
{"formula": "Sc2FeGeC", "space_group": "P4/mmm", "property": "Bader charges", "method": {"name": "r²SCAN, with Bader's analysis of the density", "program": "our DFT code", "known_error": "In our tests on over 100 crystals, our DFT code's and VASP's mean charges of an element differed by 0.01 e in the median, and by about 0.3 e at most, in perchlorates, where our DFT code's match a calculation with all the electrons."}, "notes": ["A Bader charge is not an oxidation state: in a salt it's usually smaller, and in an alloy it also counts how the atoms share the space.", "Our own script averages the atoms' charges, and gives any maximum of the density on a bond between two like atoms of a non-metal or metalloid to those atoms.", "Electrons between the atoms, as in an electride, count as an atom's unless the density has a maximum there.", "The remaining notes are on the crystal's structure and ground state.", "r²SCAN puts the magnetic metals Cr, Fe and Co too low in energy beside many of their compounds, so one that has been made can seem unstable, most of all where that element is among its competing phases.", "r²SCAN can give a metal moments that are too large, or that the real one lacks, and can choose the wrong order."], "structure": {"cell": {"a": 4.517, "c": 3.787}, "sites": [["Sc", "2e", 0, 0.5, 0.5], ["Fe", "1a", 0, 0, 0], ["Ge", "1c", 0.5, 0.5, 0], ["C", "1b", 0, 0, 0.5]], "relaxed_in": "r²SCAN", "starting_structure": "a calculated one from the Alexandria database"}, "values": {"mean_charges_e": {"Sc": 1.62, "Fe": 0.32, "Ge": -1.61, "C": -1.94}, "mean_basin_volumes_Å3": {"Sc": 10.6, "Fe": 14.3, "Ge": 28.1, "C": 13.6}}, "ground_state": {"method": "r²SCAN", "program": "our DFT code", "energy_above_hull_meV_per_atom": 28, "magnetic_order": "antiferromagnetic"}, "run_times": {"this_property": ["Our DFT code, r²SCAN single point with Bader charges (10 atoms, 588 k-points, spin-polarised): 25 s on 16 vCPUs (AMD EPYC)."]}}